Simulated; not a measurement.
{"formula": "Ba6SbI5", "space_group": "C2/m", "property": "electric field gradients and quadrupole couplings", "method": {"name": "r²SCAN+rVV10", "program": "dft", "known_error": "In our tests on 74 crystals, 83 quadrupole couplings of various elements lay typically 10% from the measured ones, and within 25% four times in five, though small ones can be far off."}, "notes": ["The gradients are for atoms at rest. Vzz is the tensor's principal value of largest size. A coupling is the size of eQVzz/h, for the isotope's tabulated quadrupole moment Q (Stone, IAEA, INDC(NDS)-0833, 2021). A site's number counts its element's sites in the structure's order.", "Spin–orbit coupling is left out, which can move the gradients at and beside Sb and I. In our tests it moved some heavy elements' by next to nothing, and Bi's in Bi₂Se₃ by over half."], "caution": "Some of these results are doubtful; see the notes after them.", "structure": {"cell": {"a": 8.537, "b": 14.745, "c": 8.519, "beta": 109.32}, "sites": [["Ba", "4i", 0.2397, 0, 0.7544], ["Ba", "8j", 0.2409, 0.1615, 0.2402], ["Sb", "2a", 0, 0, 0], ["I", "2d", 0, 0.5, 0.5], ["I", "4g", 0, 0.3345, 0], ["I", "4h", 0, 0.1709, 0.5]], "relaxed_in": "r²SCAN+rVV10", "starting_structure": "a calculated one from the Alexandria database"}, "values": {"sites": {"Ba1": {"Vzz_1e21_V_per_m2": -6.25, "asymmetry": 0.01, "isotope": "137Ba", "quadrupole_coupling_size_MHz": 35.7, "highest_NQR_line_MHz": 17.8}, "Ba2": {"Vzz_1e21_V_per_m2": -6.37, "asymmetry": 0.06, "isotope": "137Ba", "quadrupole_coupling_size_MHz": 36.3, "highest_NQR_line_MHz": 18.2}, "Sb": {"Vzz_1e21_V_per_m2": 0.56, "asymmetry": 0.35, "isotope": "121Sb", "quadrupole_coupling_size_MHz": 7.33, "highest_NQR_line_MHz": 2.15}, "I1": {"Vzz_1e21_V_per_m2": -2.04, "asymmetry": 0.11, "Vzz_axis": "at 43° to its shortest bond (to Ba)", "isotope": "127I", "quadrupole_coupling_size_MHz": 33.9, "highest_NQR_line_MHz": 10.2}, "I2": {"Vzz_1e21_V_per_m2": 1.94, "asymmetry": 0.06, "Vzz_axis": "at 61° to its shortest bond (to Ba)", "isotope": "127I", "quadrupole_coupling_size_MHz": 32.3, "highest_NQR_line_MHz": 9.67}, "I3": {"Vzz_1e21_V_per_m2": -1.54, "asymmetry": 0.51, "Vzz_axis": "along c", "isotope": "127I", "quadrupole_coupling_size_MHz": 25.7, "highest_NQR_line_MHz": 7.36}}}, "ground_state": {"method": "r²SCAN+rVV10", "program": "dft", "energy_above_hull_meV_per_atom": 0, "magnetic_order": "none"}, "notes_on_the_results": {"notes": ["At I3, a coarser mesh of k-points changes the gradient by 6%.", "By Löwdin's projections, I1's p orbital along the axis of Vzz holds 1.73 electrons, and the two across it 1.74 each on average; I2's p orbital along the axis of Vzz holds 1.73 electrons, and the two across it 1.73 each on average; I3's p orbital along the axis of Vzz holds 1.73 electrons, and the two across it 1.74 each on average. These counts move charge from anions to cations, so they compare only between sites with like neighbours, and to about 0.03 electron. In our tests an imbalance of under 0.2 electron followed the gradient poorly.", "At Ba1, Ba2 and Sb, a coarser mesh of k-points may change the gradient by up to a quarter, or by 0.04 × 10²¹ V/m² where it is small."]}, "run_times": {"this_property": ["r²SCAN+rVV10 single point with electric field gradients, 2 runs (12 atoms): 28 s (192 k-points) and 59 s (448 k-points) on 16 vCPUs (Intel Xeon).", "r²SCAN+rVV10 single point (12 atoms, 192 k-points): 14 s on 16 vCPUs (AMD EPYC).", "Together these used 27 vCPU-minutes."]}}